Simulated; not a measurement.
{"material": "amorphous Ta₀.₉La₀.₁O₂.₄ on GaN", "family": "amorphous insulators on GaN and silicon carbide", "design": {"channel": "GaN", "host": "Ta", "guest": "La", "share": 0.1, "nitrogen": 0}, "what": "one cell of amorphous Ta₀.₉La₀.₁O₂.₄", "formula": "La3Ta27O72", "method": "Quenched from the melt with the learned potential PET-MAD, which also gave the vibrations, and relaxed with its cell in r²SCAN (our DFT code). The gap with vibrations is from one snapshot, so its difference from the gap at rest is noisy. A gap is at Γ. It passes over one filled level for every 20 anions, and up to as many empty ones that are spread over fewer than ten atoms. The optical permittivity is from r²SCAN in VASP.", "check_against_measurements": {"summary": "Barriers for holes were compared with 18 photoemission values from three groups, mostly of simple oxides on GaN. A change of insulator within one group's values was 0.63 eV off, against 1.03 eV for predicting no change, but among the metal oxides alone it was hardly better than predicting no change. Barriers for electrons failed the same check (1.6 eV off, no better than no change), and oxynitrides, the interface's own dipole and the other properties are unchecked.", "properties": {"barrier for holes": {"bar": "missed, with an error in a change of 0.63 eV, where 0.5 was allowed and predicting no change gives 1.03", "least_change_taken_as_resolved": "0.65 eV"}}, "failed": {"barrier for electrons": "an error in a change of 1.63 eV, against a bar of 0.50 and 1.60 for predicting no change"}}, "known_limit": "Against 12 measured cases on GaN and SiC, ten of this method's conduction edges were within about 0.8 eV, as often high as low. MgO's was about 3 eV too low, and that of an oxide of Al and Ti 1.5 eV too high. So a change in the barrier for electrons between insulators was no better than predicting none.", "caveats": ["By our own rule, a cell is partly crystallised if its cations' strongest Bragg peak is over half a perfect crystal's. Glassy ones have 0.15 to 0.4 of it, and some lie between.", "The hybrid's gaps of these glasses can miss those of real films by about 2 eV either way. Silica's is 9.9 eV against a measured 8.9 (Afanas'ev and Stesmans, 2000), and MgO's barriers on GaN are 2.3 eV for holes and 0.1 for electrons, against a measured 1.2 and 2.8 (Supardan and colleagues, 2019)."], "quench_ps": 14.1, "partly_crystallised": false, "density_g_cm3": 7.146, "optical_permittivity_zz": 4.0, "gap_ev": {"r2scan": 4.098, "hse06": 5.171, "dielectric_dependent_pbe0": 5.939, "dielectric_dependent_pbe0_with_vibrations": 5.612}, "cations": {"La": {"anions_around": 7.0, "median_bond_angstrom": 2.527}, "Ta": {"anions_around": 5.556, "median_bond_angstrom": 1.957}}, "largest_force_left_ev_angstrom": 0.034, "structure_from_learned_potential": {"lattice_angstrom": [[11.449, 0.0, 0.0], [0.0, 11.449, 0.0], [0.0, 0.0, 11.449]], "sites_fractional": [["O", 0.2919, 0.0377, 0.8275], ["Ta", 0.4232, 0.9297, 0.1797], ["Ta", 0.99, 0.0984, 0.8062], ["O", 0.2647, 0.4378, 0.3388], ["Ta", 0.2653, 0.0842, 0.6571], ["O", 0.8867, 0.812, 0.9852], ["O", 0.692, 0.6871, 0.3487], ["Ta", 0.81, 0.9085, 0.5968], ["O", 0.5517, 0.3524, 0.7798], ["O", 0.0539, 0.8105, 0.3393], ["Ta", 0.5163, 0.1563, 0.2993], ["O", 0.3545, 0.3432, 0.9244], ["O", 0.254, 0.9117, 0.1668], ["O", 0.9131, 0.212, 0.897], ["O", 0.8905, 0.6406, 0.815], ["Ta", 0.5548, 0.7855, 0.9338], ["O", 0.2525, 0.178, 0.5183], ["O", 0.554, 0.618, 0.5558], ["Ta", 0.5849, 0.6903, 0.2296], ["O", 0.6272, 0.3995, 0.5243], ["O", 0.7904, 0.4212, 0.897], ["Ta", 0.6445, 0.406, 0.1485], ["O", 0.5054, 0.5701, 0.3323], ["O", 0.444, 0.6429, 0.1257], ["O", 0.1086, 0.1555, 0.7133], ["O", 0.4241, 0.268, 0.3739], ["O", 0.4284, 0.058, 0.6204], ["O", 0.3853, 0.3902, 0.5871], ["O", 0.4988, 0.1334, 0.9338], ["O", 0.1201, 0.0354, 0.36], ["Ta", 0.8461, 0.6429, 0.6553], ["O", 0.6938, 0.8969, 0.4841], ["Ta", 0.6362, 0.4772, 0.8472], ["O", 0.6436, 0.2463, 0.2439], ["O", 0.2717, 0.6711, 0.2831], ["O", 0.7305, 0.5063, 0.7079], ["O", 0.4843, 0.8248, 0.2839], ["Ta", 0.5536, 0.9691, 0.5582], ["O", 0.8012, 0.5617, 0.5131], ["Ta", 0.9888, 0.6869, 0.9399], ["O", 0.1859, 0.2429, 0.2507], ["O", 0.7214, 0.4371, 0.316], ["O", 0.6031, 0.3932, 0.992], ["O", 0.8074, 0.3438, 0.1255], ["O", 0.9294, 0.3807, 0.6377], ["Ta", 0.8322, 0.2922, 0.2984], ["Ta", 0.1907, 0.0792, 0.2124], ["O", 0.0972, 0.7422, 0.0763], ["O", 0.034, 0.4028, 0.8356], ["Ta", 0.9346, 0.3791, 0.9616], ["Ta", 0.3793, 0.3958, 0.7637], ["O", 0.8787, 0.0114, 0.7214], ["Ta", 0.9632, 0.9906, 0.3151], ["O", 0.8516, 0.9, 0.2176], ["O", 0.2008, 0.9393, 0.6244], ["Ta", 0.3485, 0.1753, 0.9173], ["O", 0.5694, 0.074, 0.424], ["O", 0.9686, 0.5407, 0.0121], ["Ta", 0.2963, 0.3299, 0.4693], ["O", 0.5431, 0.0432, 0.1685], ["O", 0.7382, 0.7641, 0.6719], ["O", 0.9314, 0.786, 0.5963], ["O", 0.028, 0.5962, 0.6313], ["O", 0.3612, 0.0643, 0.2767], ["Ta", 0.3681, 0.5259, 0.2151], ["Ta", 0.1224, 0.7045, 0.2345], ["O", 0.1129, 0.7334, 0.8492], ["O", 0.0479, 0.0256, 0.1567], ["La", 0.6828, 0.1188, 0.8554], ["O", 0.91, 0.9723, 0.4727], ["Ta", 0.6479, 0.5393, 0.4396], ["Ta", 0.4447, 0.6845, 0.657], ["O", 0.8801, 0.1315, 0.288], ["La", 0.1311, 0.7739, 0.5464], ["Ta", 0.7801, 0.9004, 0.0707], ["Ta", 0.1201, 0.3948, 0.2157], ["O", 0.4659, 0.5501, 0.7687], ["O", 0.2969, 0.6674, 0.606], ["O", 0.6395, 0.8041, 0.1055], ["O", 0.332, 0.2302, 0.746], ["Ta", 0.0791, 0.4472, 0.6744], ["O", 0.9785, 0.3577, 0.308], ["O", 0.4556, 0.7817, 0.8032], ["Ta", 0.7695, 0.3516, 0.6034], ["O", 0.7408, 0.2302, 0.6974], ["O", 0.6225, 0.6367, 0.9111], ["O", 0.2319, 0.4684, 0.7481], ["O", 0.6651, 0.8951, 0.904], ["La", 0.2177, 0.8843, 0.9496], ["O", 0.2378, 0.4812, 0.1237], ["O", 0.6635, 0.5688, 0.1421], ["O", 0.4711, 0.8314, 0.5721], ["O", 0.781, 0.0503, 0.0256], ["O", 0.4293, 0.8694, 0.0211], ["O", 0.15, 0.3867, 0.5403], ["O", 0.8072, 0.2736, 0.4608], ["O", 0.0491, 0.335, 0.0825], ["O", 0.0597, 0.5585, 0.2569], ["O", 0.662, 0.9932, 0.6776], ["O", 0.0571, 0.9944, 0.9023], ["O", 0.267, 0.1175, 0.0512], ["O", 0.4752, 0.4028, 0.183]]}, "structure_after_r2scan": {"lattice_angstrom": [[11.399, 0.019, 0.13], [0.019, 11.388, -0.05], [0.13, -0.05, 11.555]], "sites_fractional": [["O", 0.2859, 0.036, 0.825], ["Ta", 0.4285, 0.9233, 0.1798], ["Ta", 0.9841, 0.1023, 0.8027], ["O", 0.2661, 0.4377, 0.3429], ["Ta", 0.2626, 0.084, 0.6563], ["O", 0.882, 0.8162, 0.9881], ["O", 0.6984, 0.6837, 0.3443], ["Ta", 0.8091, 0.9057, 0.5962], ["O", 0.5523, 0.3499, 0.782], ["O", 0.0489, 0.8117, 0.3365], ["Ta", 0.521, 0.1532, 0.2976], ["O", 0.3496, 0.3425, 0.9234], ["O", 0.2572, 0.9075, 0.1762], ["O", 0.9061, 0.2158, 0.8957], ["O", 0.8911, 0.6431, 0.815], ["Ta", 0.5523, 0.7856, 0.9336], ["O", 0.2535, 0.1769, 0.5183], ["O", 0.5573, 0.6191, 0.5563], ["Ta", 0.588, 0.6889, 0.2305], ["O", 0.6291, 0.4003, 0.5241], ["O", 0.7921, 0.4282, 0.8973], ["Ta", 0.6474, 0.4039, 0.1464], ["O", 0.5076, 0.5716, 0.3365], ["O", 0.4463, 0.6429, 0.1326], ["O", 0.107, 0.1601, 0.7133], ["O", 0.4279, 0.2657, 0.374], ["O", 0.4263, 0.0574, 0.6193], ["O", 0.3868, 0.3877, 0.5883], ["O", 0.4927, 0.1296, 0.9323], ["O", 0.1154, 0.0402, 0.3598], ["Ta", 0.8511, 0.6402, 0.6562], ["O", 0.6928, 0.8889, 0.4862], ["Ta", 0.6363, 0.4761, 0.8488], ["O", 0.65, 0.243, 0.2404], ["O", 0.2686, 0.672, 0.2882], ["O", 0.729, 0.5074, 0.709], ["O", 0.4856, 0.8234, 0.2891], ["Ta", 0.5533, 0.9678, 0.5562], ["O", 0.8034, 0.56, 0.5136], ["Ta", 0.9852, 0.6911, 0.9407], ["O", 0.1895, 0.2431, 0.245], ["O", 0.721, 0.4355, 0.3137], ["O", 0.606, 0.387, 0.9927], ["O", 0.8146, 0.3455, 0.1217], ["O", 0.928, 0.3904, 0.6405], ["Ta", 0.8334, 0.2922, 0.2974], ["Ta", 0.1923, 0.0758, 0.2163], ["O", 0.0936, 0.7425, 0.0773], ["O", 0.0356, 0.3996, 0.8375], ["Ta", 0.9323, 0.3808, 0.9652], ["Ta", 0.3791, 0.3947, 0.7649], ["O", 0.8764, 0.01, 0.7193], ["Ta", 0.9597, 0.9869, 0.3126], ["O", 0.844, 0.9046, 0.215], ["O", 0.1972, 0.9405, 0.6182], ["Ta", 0.3426, 0.1729, 0.9155], ["O", 0.5714, 0.071, 0.4211], ["O", 0.9668, 0.5434, 0.0111], ["Ta", 0.2987, 0.3291, 0.4714], ["O", 0.5514, 0.0356, 0.169], ["O", 0.7412, 0.7622, 0.6745], ["O", 0.9323, 0.7833, 0.5894], ["O", 0.033, 0.5984, 0.6347], ["O", 0.366, 0.0653, 0.2698], ["Ta", 0.3696, 0.5261, 0.2229], ["Ta", 0.1215, 0.7051, 0.2326], ["O", 0.1109, 0.7423, 0.8535], ["O", 0.0535, 0.0151, 0.1563], ["La", 0.6787, 0.1213, 0.8524], ["O", 0.9045, 0.9719, 0.4686], ["Ta", 0.6519, 0.5409, 0.4391], ["Ta", 0.4451, 0.6838, 0.6585], ["O", 0.8812, 0.131, 0.2853], ["La", 0.1354, 0.771, 0.5415], ["Ta", 0.7721, 0.9077, 0.0704], ["Ta", 0.1223, 0.3941, 0.2121], ["O", 0.4664, 0.5486, 0.7685], ["O", 0.2976, 0.6656, 0.6091], ["O", 0.6336, 0.8051, 0.1057], ["O", 0.3316, 0.2291, 0.7463], ["Ta", 0.0811, 0.4476, 0.6797], ["O", 0.9801, 0.3575, 0.3043], ["O", 0.4609, 0.7818, 0.8014], ["Ta", 0.7704, 0.3546, 0.602], ["O", 0.7448, 0.2314, 0.6946], ["O", 0.6182, 0.6338, 0.9152], ["O", 0.2336, 0.4722, 0.7498], ["O", 0.6634, 0.8966, 0.9061], ["La", 0.2069, 0.894, 0.9608], ["O", 0.2449, 0.4831, 0.127], ["O", 0.6671, 0.5669, 0.1396], ["O", 0.4696, 0.8305, 0.5738], ["O", 0.7754, 0.0569, 0.0223], ["O", 0.4247, 0.867, 0.0202], ["O", 0.1519, 0.3857, 0.5455], ["O", 0.8139, 0.2776, 0.459], ["O", 0.0543, 0.3382, 0.0793], ["O", 0.0583, 0.5588, 0.2528], ["O", 0.6594, 0.9945, 0.6745], ["O", 0.0488, 0.002, 0.9005], ["O", 0.2615, 0.1105, 0.0485], ["O", 0.4788, 0.4026, 0.1866]]}, "run_times": ["r²SCAN and HSE06 on the channel's crystal in our DFT code (4 atoms): 11 s on 16 vCPUs (Intel Xeon).", "melt, quench and vibrations of the glass with PET-MAD, 6 runs (102 atoms): 1,970 to 2,643 s each on 4 vCPUs (AMD EPYC).", "r²SCAN relaxation of the glass in our DFT code, 6 runs (102 atoms): 142 to 890 s each on 16 vCPUs (AMD EPYC, Intel Xeon).", "levels of the glass in our DFT code, once with HSE06 and twice with dielectric-dependent PBE0, 6 runs (102 atoms): 246 to 553 s each on 16 vCPUs (AMD EPYC).", "melt and quench of the insulator on the channel with PET-MAD, 10 runs (279 atoms): 1,236 to 3,667 s each on 16 vCPUs (AMD EPYC).", "r²SCAN relaxation of the stack in our DFT code, 10 runs (369 atoms): 382 to 1,884 s each on 16 vCPUs (AMD EPYC, Intel Xeon)."]}